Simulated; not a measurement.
{"formula": "AlAs", "space_group": "F-43m", "property": "a dopant's or impurity's charge states, levels and formation energy", "of": {"defect": "Br on As's site"}, "series": ["Guests on As's site in AlAs (F-43m)", "Br on As's site in different crystals"], "results": {"r²SCAN": {"method": {"name": "r²SCAN supercell at one k-point, searched from several starting structures in PBEsol, corrected for its size, and set against HSE06's band edges, with the energies of the states that are stable or nearly so from a larger supercell of 128 atoms", "program": "VASP 6.6.1 for the supercells and the alignment of the band edges, and our DFT code for the host's permittivities, gap in HSE06 and competing phases, with our own scripts for the search, the relaxations and the size correction", "known_error": "As it's run here, against 16 measured levels of s and p elements on a site (12 in Si or Ge), this method was 0.09 eV off on average, or 7% of the gap (34% at worst), where guessing mid-gap is 31% off. That passed our mark. It gave no value for 2 more. The tests of the method as it's run here weren't blind: the calculation, and our rules for which values count, were refined after results on those cases had been seen, though nothing was fitted to them. Formation energies were checked only for 8 interstitial 3d metals in Si, and were 0.43 eV (16%) from measured ones on average, and mostly too low.", "formation_energies": "They are VASP's, all lowered by 0.03 eV, which is our DFT code's difference from it on single points at a charge of +2, each with its own elements. That is because VASP's PAW files here are lighter."}, "values": {"host_band_gap_in_HSE06_eV": 2.09, "stable_charges": [2, 1, 0], "transition_levels": [{"charges": "+2/+1", "above_valence_band_eV": 1.58, "below_conduction_band_eV": 0.51}, {"charges": "+1/0", "above_valence_band_eV": 1.85, "below_conduction_band_eV": 0.23}], "formation_energy_with_fermi_level_at_valence_band_top_eV": {"+2": -0.32, "+1": 1.26, "0": 3.11, "-1": 5.44, "-2": 7.84}, "formation_energy_with_fermi_level_in_mid_gap_eV": 1.77, "growth_for_these_energies": {"favours_the_defect": "most", "chemical_potentials_from_elements_at_0_K_eV": {"Br": -1.67, "As": -1.25}, "in_equilibrium_with": ["elemental Al", "solid AlBr₃ from the Materials Project"]}, "unpaired_electrons": {"+2": 0, "+1": 1, "0": 0}}, "bader_charges": {"method": "Bader's partition of r²SCAN's density in our DFT code, on VASP's structures and spins, in units of e. They are usually much smaller than formal charges.", "by_the_cell's_charge": {"+2": {"guest": -0.88, "atom_that_it_replaces": -2.11, "nearest_neighbours": [{"element": "Al", "count": 4, "mean_charge": 2.09, "in_the_perfect_crystal": 2.11}]}, "+1": {"guest": -0.88, "atom_that_it_replaces": -2.11, "nearest_neighbours": [{"element": "Al", "count": 3, "mean_charge": 2.11, "in_the_perfect_crystal": 2.11}]}, "0": {"guest": -0.89, "atom_that_it_replaces": -2.11, "nearest_neighbours": [{"element": "Al", "count": 3, "mean_charge": 2.09, "in_the_perfect_crystal": 2.11}]}}}, "second_code": {"method": "Our DFT code repeated the stable states in r²SCAN as single points on VASP's structures and spins, with its own PAW files and its own energies of the elements. It then searched each for a lower electronic state, with the spin free and the atoms held. The structures, the band edges, any change in a larger supercell and any hydrogen-like estimate are taken from the first calculation, so those aren't checked.", "levels_above_valence_band": {"(+2/+1)": {"VASP_eV": 1.58, "dft_eV": 1.59, "difference_as_percent_of_the_gap": 0.7}, "(+1/0)": {"VASP_eV": 1.85, "dft_eV": 1.86, "difference_as_percent_of_the_gap": 0.2}}, "formation_energy_from_the_elements_in_mid_gap": {"VASP_eV": 1.38, "dft_eV": 1.35, "difference_as_percent": -2.2}, "search_by_charge": {"+2": "It found no state more than 0.05 eV lower.", "+1": "It found no state more than 0.05 eV lower.", "0": "It found no state more than 0.05 eV lower."}}, "g0w0": {"method": "Our DFT code ran G₀W₀ from r²SCAN, without spin–orbit coupling, on the host's own cell, with a k-mesh of 4×4×4, and on the defect's closed shells, with the supercell's 54 sites and one k-point. A closed shell's quasiparticle gives the level with the atoms held, and our own code corrects that for the cell's size, taking its charge as a point. VASP's energy of the relaxation that follows is added where an electron leaves, and subtracted where one arrives. A level that takes several electrons at once is the mean of its steps. These levels weren't converged in the cell's size or checked against measurements, and a d or f level can depend strongly on the functional from which G₀W₀ starts.", "host's_gap_eV": 2.4, "levels": {"(+2/+1)": {"r²SCAN's_level_as_percent_of_HSE06's_gap": 76, "G₀W₀'s_level_above_its_valence_band_eV": 1.76, "as_percent_of_its_gap": 73, "steps": [{"from_charge": 2, "to_charge": 1, "G₀W₀'s_level_with_the_atoms_held_eV": 1.92, "r²SCAN's_relaxation_energy_eV": 0.17, "change_in_a_larger_supercell_eV": 0.02}]}, "(+1/0)": {"r²SCAN's_level_as_percent_of_HSE06's_gap": 89, "G₀W₀'s_level_above_its_valence_band_eV": 1.95, "as_percent_of_its_gap": 81, "steps": [{"from_charge": 0, "to_charge": 1, "G₀W₀'s_level_with_the_atoms_held_eV": 1.62, "r²SCAN's_relaxation_energy_eV": 0.29, "change_in_a_larger_supercell_eV": 0.03}]}}}}, "HSE06": {"method": {"name": "HSE06 supercell at one k-point, with the atoms relaxed from where r²SCAN left them after a search in PBEsol, and corrected for its size, with r²SCAN's changes of energy in a larger supercell of 128 atoms", "program": "Our DFT code, after the semilocal runs in VASP 6.6.1, with our own scripts for the search, the relaxations and the size correction", "known_error": "As it's run here, against 18 measured levels of s and p elements on a site (13 in Si or Ge), this method was 0.08 eV off on average, or 9% of the gap (36% at worst), and mostly too high, where guessing mid-gap is 32% off. That passed our mark. The tests of the method as it's run here weren't blind: the calculation, and our rules for which values count, were refined after results on those cases had been seen, though nothing was fitted to them."}, "values": {"host_band_gap_eV": 2.09, "stable_charges": [2, 1, 0], "transition_levels": [{"charges": "+2/+1", "above_valence_band_eV": 1.63, "below_conduction_band_eV": 0.46}, {"charges": "+1/0", "above_valence_band_eV": 1.82, "below_conduction_band_eV": 0.27}], "capture_of_a_carrier": {"charge_before": 1, "captures": "hole", "zero_phonon_line_eV": 1.63, "relaxation_energy_eV": 0.48, "mean_phonon_energy_meV": 26, "huang_rhys_factor": 18.8, "classical_barrier_to_nonradiative_capture_eV": 0.68, "emission_peak_if_radiative_eV": 1.15, "emission_width_at_300_K_eV": 0.39}}}, "DD-RSH-CAM": {"method": {"name": "DD-RSH-CAM supercell at one k-point, with the atoms relaxed from where r²SCAN left them after a search in PBEsol, and corrected for its size, with r²SCAN's changes of energy in a larger supercell of 128 atoms", "program": "Our DFT code, after the semilocal runs in VASP 6.6.1, with our own scripts for the search, the relaxations and the size correction", "known_error": "As it's run here, against 16 measured levels of s and p elements on a site (13 in Si or Ge), this method was 0.10 eV off on average, or 10% of the gap (42% at worst), and mostly too high, where guessing mid-gap is 31% off. That passed our mark. It gave no value for 2 more. The tests of the method as it's run here weren't blind: the calculation, and our rules for which values count, were refined after results on those cases had been seen, though nothing was fitted to them."}, "values": {"host_band_gap_eV": 2.23, "stable_charges": [2, 1, 0], "transition_levels": [{"charges": "+2/+1", "above_valence_band_eV": 1.7, "below_conduction_band_eV": 0.53}, {"charges": "+1/0", "above_valence_band_eV": 1.88, "below_conduction_band_eV": 0.35}], "capture_of_a_carrier": {"charge_before": 1, "captures": "hole", "zero_phonon_line_eV": 1.7, "relaxation_energy_eV": 0.47, "mean_phonon_energy_meV": 25, "huang_rhys_factor": 18.5, "classical_barrier_to_nonradiative_capture_eV": 0.8, "emission_peak_if_radiative_eV": 1.23, "emission_width_at_300_K_eV": 0.38}}}}, "formation_energy_from_the_elements_in_mid_gap": {"about": "The guest comes from its element at 0 K, and any atom that it replaces returns to its own, so no compound limits their chemical potentials. The Fermi level is in the middle of HSE06's gap, and each method has its own lowest charge there. The elements have r²SCAN's structures and magnetic orders in each method, but for weak moments and moves worth under 0.05 eV, and any change that r²SCAN found in a larger supercell is added in each. Unless it's noted otherwise, the r²SCAN and rev-vdW-DF2 values are VASP's, shifted by our DFT code's difference from it on single points in r²SCAN. The HSE06 value comes from the same code and supercells as its levels, with no dispersion forces. The rev-vdW-DF2 value comes from single points in VASP on r²SCAN's structures and spins, at each charge within 0.5 eV of the lowest in r²SCAN. HSE06's and rev-vdW-DF2's formation energies haven't been checked against measurements.", "r²SCAN": {"program": "VASP, shifted towards our DFT code", "charge": 2, "energy_eV": 1.35}, "HSE06": {"program": "our DFT code", "charge": 2, "energy_eV": 1.34, "by_charge_with_fermi_level_at_valence_band_top_eV": {"+2": -0.75, "+1": 0.89, "0": 2.7}}, "rev-vdW-DF2": {"program": "VASP, shifted towards our DFT code", "charge": 2, "energy_eV": 1.28}, "agreement": {"on_the_sign": "they agree", "spread_eV": 0.07, "spread_as_percent_of_the_mean_size": 5}}, "explaining_quantities": {"about": "These are for the first supercell, and the charges that came out stable, except those whose energy is only an estimate. Each functional relaxes from the last one's structure, and stops once it's predicted to gain under 8 meV more (16 in r²SCAN, after its first step), so distances may be a few hundredths of an Å off its own minimum, or still the last one's. One k-point can split bonds that should be equal, by as much as 6% for a soft centre in a narrow gap, and so a splitting of that size doesn't show a real distortion. A guest's move off its site may be false too. Orbitals are Kohn–Sham ones at the supercell's one k-point, which misses the band edges, and count from that functional's own valence-band top with no correction for the cell's charge, so they aren't transition levels. The nearest atoms needn't all be bonded.", "host_band_edges_on_r²SCAN's_structure_with_the_mean_potentials_aligned": {"r²SCAN": {"valence_band_top_eV": 0.0, "conduction_band_bottom_eV": 1.81}, "HSE06": {"valence_band_top_eV": -0.24, "conduction_band_bottom_eV": 1.85}}, "host_static_permittivity_in_r²SCAN_principal_values": [10.2, 10.2, 10.2], "r²SCAN": {"moments_and_shares": "within VASP's atomic spheres", "nearest_atoms_of_the_replaced_atom_Å": {"Al": [2.46, 2.46, 2.46, 2.46]}, "by_charge": {"+2": {"nearest_atoms_Å": {"Al": [2.72, 2.72, 2.79, 2.81]}, "guest_off_its_site_Å": 0.04, "largest_move_of_a_host_atom_Å": 0.32, "the_cell's_moment_μB": 0, "highest_filled_orbital": {"eV": -0.22, "percent_on_the_guest": 1}, "lowest_empty_orbital": {"eV": 1.91, "percent_on_the_guest": 12}}, "+1": {"nearest_atoms_Å": {"Al": [2.64, 2.65, 2.67, 3.56]}, "guest_off_its_site_Å": 0.12, "largest_move_of_a_host_atom_Å": 0.99, "the_cell's_moment_μB": 1, "moment_on_the_guest_μB": 0.0, "highest_filled_orbital": {"eV": 1.26, "percent_on_the_guest": 1}, "lowest_empty_orbital": {"eV": 2.04, "percent_on_the_guest": 4}}, "0": {"nearest_atoms_Å": {"Al": [2.64, 2.66, 2.66, 3.86]}, "guest_off_its_site_Å": 0.09, "largest_move_of_a_host_atom_Å": 1.32, "the_cell's_moment_μB": 0, "highest_filled_orbital": {"eV": 1.34, "percent_on_the_guest": 1}, "lowest_empty_orbital": {"eV": 2.19, "percent_on_the_guest": 12}}}}, "HSE06": {"moments_and_shares": "Hirshfeld's and Voronoi's, in our DFT code", "nearest_atoms_of_the_replaced_atom_Å": {"Al": [2.46, 2.46, 2.46, 2.46]}, "by_charge": {"+2": {"nearest_atoms_Å": {"Al": [2.72, 2.72, 2.8, 2.81]}, "guest_off_its_site_Å": 0.04, "largest_move_of_a_host_atom_Å": 0.32, "the_cell's_moment_μB": 0, "highest_filled_orbital": {"eV": -0.28, "percent_on_the_guest": 0}, "lowest_empty_orbital": {"eV": 2.26, "percent_on_the_guest": 6}}, "+1": {"nearest_atoms_Å": {"Al": [2.64, 2.64, 2.67, 3.55]}, "guest_off_its_site_Å": 0.11, "largest_move_of_a_host_atom_Å": 0.99, "the_cell's_moment_μB": 1, "moment_on_the_guest_μB": 0.01, "highest_filled_orbital": {"eV": 1.42, "percent_on_the_guest": 1}, "lowest_empty_orbital": {"eV": 2.34, "percent_on_the_guest": 2}}, "0": {"nearest_atoms_Å": {"Al": [2.64, 2.66, 2.66, 3.83]}, "guest_off_its_site_Å": 0.07, "largest_move_of_a_host_atom_Å": 1.31, "the_cell's_moment_μB": 0, "highest_filled_orbital": {"eV": 1.43, "percent_on_the_guest": 1}, "lowest_empty_orbital": {"eV": 2.51, "percent_on_the_guest": 6}}}}, "DD-RSH-CAM": {"moments_and_shares": "Hirshfeld's and Voronoi's, in our DFT code", "nearest_atoms_of_the_replaced_atom_Å": {"Al": [2.46, 2.46, 2.46, 2.46]}, "by_charge": {"+2": {"nearest_atoms_Å": {"Al": [2.71, 2.71, 2.79, 2.8]}, "guest_off_its_site_Å": 0.04, "largest_move_of_a_host_atom_Å": 0.31, "the_cell's_moment_μB": 0, "highest_filled_orbital": {"eV": -0.28, "percent_on_the_guest": 0}, "lowest_empty_orbital": {"eV": 2.4, "percent_on_the_guest": 6}}, "+1": {"nearest_atoms_Å": {"Al": [2.63, 2.63, 2.66, 3.54]}, "guest_off_its_site_Å": 0.1, "largest_move_of_a_host_atom_Å": 0.98, "the_cell's_moment_μB": 1, "moment_on_the_guest_μB": 0.01, "highest_filled_orbital": {"eV": 1.42, "percent_on_the_guest": 1}, "lowest_empty_orbital": {"eV": 2.49, "percent_on_the_guest": 3}}, "0": {"nearest_atoms_Å": {"Al": [2.63, 2.65, 2.65, 3.82]}, "guest_off_its_site_Å": 0.07, "largest_move_of_a_host_atom_Å": 1.31, "the_cell's_moment_μB": 0, "highest_filled_orbital": {"eV": 1.42, "percent_on_the_guest": 1}, "lowest_empty_orbital": {"eV": 2.65, "percent_on_the_guest": 6}}}}}, "structure": {"host": {"relaxed_in": "r²SCAN", "relaxed_by": "our DFT code", "cell": {"a": 5.679}, "sites": [["Al", "4a", 0, 0, 0], ["As", "4c", 0.25, 0.25, 0.25]], "starting_structure": "a measured one from the Crystallography Open Database"}, "defect_in_r²SCAN": {"supercell_vectors_Å": [[-8.518, 0.0, 8.518], [0.0, 8.518, 8.518], [-8.518, 8.518, 0.0]], "the_16_nearest_atoms_from_the_guest_by_charge_Å": {"+2": [["Al", -1.59, -1.53, -1.58], ["Al", 1.58, -1.54, 1.59], ["Al", 1.59, 1.65, -1.6], ["Al", -1.61, 1.65, 1.6], ["As", 2.84, -2.81, -0.03], ["As", 0.02, -2.8, -2.85], ["As", -2.85, -2.81, 0.03], ["As", -0.03, -2.81, 2.85], ["As", 2.84, 0.02, -2.85], ["As", 2.85, 0.07, 2.85], ["As", -2.85, 0.02, 2.85], ["As", -2.86, 0.07, -2.85], ["As", 2.85, 2.9, 0.04], ["As", 0.03, 2.9, 2.86], ["As", -0.04, 2.9, -2.86], ["As", -2.86, 2.9, -0.04]], "+1": [["Al", 1.6, -1.48, 1.5], ["Al", -1.51, -1.47, -1.6], ["Al", -1.5, 1.63, 1.49], ["Al", 2.04, 2.08, -2.06], ["As", -2.78, 0.06, 2.78], ["As", -2.8, -2.78, -0.06], ["As", 0.07, -2.79, 2.81], ["As", 2.9, -2.76, -0.08], ["As", 0.07, -2.76, -2.91], ["As", 2.9, 0.11, 2.78], ["As", -2.79, 0.11, -2.92], ["As", 0.08, 2.93, 2.78], ["As", -2.8, 2.94, -0.09], ["As", -0.04, 2.94, -2.91], ["As", 2.91, 2.95, 0.01], ["As", 2.92, 0.02, -2.94]], "0": [["Al", 1.52, -1.54, 1.52], ["Al", -1.58, 1.54, 1.49], ["Al", 1.49, 1.54, -1.58], ["Al", -2.24, -2.21, -2.24], ["As", 2.8, 2.83, -0.03], ["As", 2.77, -2.86, -0.08], ["As", -0.03, 2.83, 2.81], ["As", -0.08, -2.86, 2.77], ["As", 2.77, -0.03, -2.91], ["As", -2.91, -0.03, 2.78], ["As", -2.91, 2.82, -0.08], ["As", -2.87, 0.08, -2.87], ["As", -0.09, 2.82, -2.91], ["As", 2.87, -0.07, 2.88], ["As", -2.93, -2.86, 0.01], ["As", 0.01, -2.86, -2.93]]}}}, "notes": {"on all the methods": ["Charges from +2 to −4 were calculated, in a supercell of 54 atoms whose images lie 12.0 Å apart. There, at one mean-value k-point, away from Γ, VASP relaxed 77 defect structures with PBEsol, and then, with r²SCAN, the best at each charge that the defect held. A relaxation stops, often at its first step in the second functional, once it is predicted to gain under 4 meV more in the first or 8 meV in the second (16 after its first step), and that gain is counted. One that runs out of steps may have up to 50 meV left. The size correction (after Kumagai and Oba) uses a static permittivity of 10.3. Of the structures in PBEsol, 32 began from random distortions, at charges of +2, +1, 0 and −1. Where PBEsol left other forms near the best there, the lowest few were relaxed in r²SCAN too. Last, seven in PBEsol began from the best structure of a nearby charge. That stage, with its finds carried to nearby charges, lowered the first supercell's own state by 0.11 eV at +1, 0.17 eV at −1 and 0.24 eV at −2.", "Only the nearest neighbours are listed, so longer bonds may be left out.", "Every value leaves out spin–orbit coupling, which in r²SCAN narrows the host's gap by 0.09 eV (5%).", "The host was relaxed with its symmetry kept. On a coarser k-mesh that both codes took, VASP's gap with the supercell's PAW files differs from our DFT code's in HSE06 by +0.011 eV (+0.5%), and in DD-RSH-CAM by +0.055 eV (+2.5%). The conduction-band bottom is set by our DFT code's gap, so depths below it from VASP's cells would change by as much against VASP's own.", "DD-RSH-CAM's share of exact exchange comes from the electronic permittivity in r²SCAN, and wasn't made self-consistent. Fitted to the screening in the random-phase approximation on r²SCAN's bands, its inverse range is 1.19 Å⁻¹.", "The search can still miss a lower structure. In 91 settled defects of a random sample, twelve further random starting structures at each charge that they held lowered the least energy at some Fermi level by over 0.1 eV in 11, in r²SCAN's first supercell. The median of those falls was 0.4 eV (17% of the gap), and the largest 1.9 eV. Counting unstable charges too, 27 of 424 states fell by over 0.1 eV. This record's values include no such further random structures.", "At a charge of +1, −1 and −2, the stage with random starts replaced the search's earlier state, for a gain of under 0.5 eV. That earlier state didn't go on to any larger supercell or hybrid, where it could be the lower. ", "To scale any error here, 0.1 eV is 4.8% of this crystal's gap in HSE06. The tests and other runs of ours that the methods' notes cite mostly used earlier builds of the programs."], "on r²SCAN": ["Aligned by the mean electrostatic potential, HSE06's valence-band top lies 0.24 eV below r²SCAN's, and its conduction-band bottom 0.05 eV above r²SCAN's, whose gap is 1.81 eV with the supercell's settings. Unless it is said below, a deep level stays put while those edges move, so its depth changes by that edge's shift.", "With r²SCAN, VASP also relaxed the states that are stable or nearly so in a larger supercell, of 128 atoms whose images lie 16.1 Å apart, and corrected them likewise. That changed their energies by −0.02 eV at +2, 0.00 eV at +1, +0.03 eV at 0 and +0.04 eV at −1. The results include those changes, while the structures and the relaxation that follows a capture are the first cell's. Any other charge takes the change of the nearest one that was repeated. Counting from the valence-band top, the first cell alone gave (+2/+1) at 1.56 eV; (+1/0) at 1.82 eV.", "No negative state was found to be stable in the gap (though the crossing (0/−1) lies only 0.24 eV inside the conduction band).", "At a charge of +2, it has 4 Al at 2.72 to 2.81 Å, where As had 4 Al at 2.46 Å. At a charge of +1, with one unpaired electron and 39% of the atoms' spin on one Al, it has 3 Al at 2.64 to 2.67 Å, where As had 4 Al at 2.46 Å (of which 1 Al is now 3.56 Å away), and one Al atom has moved 1.0 Å away from the defect's site. At a charge of 0, it has 3 Al at 2.66 Å, where As had 4 Al at 2.46 Å (of which 1 Al is now 3.86 Å away), and one Al atom has moved 1.3 Å away from the defect's site.", "At a charge of −2 it or the atoms near it can rearrange, but the best such structure that was found misses being stable by 0.55 eV where it comes nearest: it has 2 Al at 2.50 Å, where As had 4 Al at 2.46 Å (of which 2 Al are now 3.93 Å away), and lies 0.3 Å off the site, and 2 Al atoms have moved 1.3 Å away from the defect's site.", "By the forces that set off that motion, the phonons' mean energy is 27 meV, and so the Huang–Rhys factor is 18. That makes the band 0.27 eV wide at half its height in the cold, and 0.39 eV at 300 K. The two states' parabolas cross 0.62 eV up, which is the classical barrier to capture without light. Any error in HSE06's gap passes into these energies. Stiff modes rule the phonons' mean energy, so the Huang–Rhys factor is a lower bound. In our tests of an earlier version of this method in GaN, emission peaks were 0.15 to 0.9 eV too low, or 4 to 26% of its gap.", "These further numbers aren't settled. At a charge of +1 the search for a trapped electron found one that is bound by 0.53 eV, but only 15% of it lies on its leading atom. The distortion that traps the electron costs 0.07 eV, so that its light would peak at 1.49 eV.", "With the Fermi level at the valence-band top, the formation energy is 11.09 eV at a charge of −3 and 14.20 eV at −4. By these runs those charges are never stable, and in a larger cell the defect may not keep them.", "Br₂ is taken as no richer than at 1000 K and 1 bar, and all else is at 0 K. With the Fermi level less than 0.16 eV above the valence-band top its energy is below zero, so it would form until it had pushed the Fermi level back.", "The chemical potentials rest on energies at 0 K in r²SCAN, by our DFT code, of the elements, the host and any competing phases, each relaxed within its symmetry and searched for lower magnetic states in small cells. Those phases were picked from lists of known and predicted crystals by earlier calculations and learned potentials' estimates, so one may have been missed. Unmeasured cells that seem to be only the host with a little of the guest weren't counted.", "The potentials depend on a compound that is made of molecules, and is counted as a solid at 0 K. If it's a gas in a real growth, the defect's cost could differ by an eV or more."], "on HSE06": ["Our DFT code then relaxed the perfect cell and eight of the defect's structures in HSE06, on the same lattice. The perfect cell's atoms hardly moved. The valence-band top is the perfect cell's highest level, moved by HSE06's step from its k-point to the true top, and the gap of 2.1 eV is HSE06's by our DFT code.", "At each structure's end our DFT code searched for a lower electronic state, with the net spin free. The atoms were held in that search, so it can miss a state that is lower only once they have moved. For the states that count it found none more than 0.03 eV lower.", "With r²SCAN, VASP also relaxed the states that are stable or nearly so in a larger supercell, of 128 atoms whose images lie 16.1 Å apart, and corrected them likewise. That changed their energies by −0.02 eV at +2, 0.00 eV at +1, +0.03 eV at 0 and +0.04 eV at −1. HSE06 wasn't run in that cell, and its energies at those charges are given the same changes. Any other charge takes the change of the nearest one that was repeated.", "As the Fermi level rises through the gap, the defect's charge goes from +2 to +1, then 0. (+2/+1) lies 1.63 eV above the valence-band top and 0.46 eV below the conduction-band bottom. (+1/0) lies 1.82 eV above the valence-band top and 0.27 eV below the conduction-band bottom. No negative state was found to be stable in the gap (though the crossing (0/−1) lies only 0.28 eV inside the conduction band).", "At a charge of +2, it has 4 Al at 2.72 to 2.81 Å, where As had 4 Al at 2.46 Å. At a charge of +1, with one unpaired electron, it has 3 Al at 2.64 to 2.67 Å, where As had 4 Al at 2.46 Å (of which 1 Al is now 3.55 Å away), and one Al atom has moved 1.0 Å away from the defect's site. At a charge of 0, it has 3 Al at 2.65 Å, where As had 4 Al at 2.46 Å (of which 1 Al is now 3.83 Å away), and one Al atom has moved 1.3 Å away from the defect's site.", "At a charge of −2 it can rearrange, but the best such structure that was found misses being stable by 0.59 eV where it comes nearest: it has 2 Al at 2.50 Å, where As had 4 Al at 2.46 Å (of which 2 Al are now 3.90 Å away), and 2 Al atoms have moved 1.3 Å away from the defect's site.", "The defect's own relaxation in HSE06 gained 0.00 eV at +2, 0.00 eV at +1, 0.00 eV at 0, 0.01 eV at −1, 0.01 eV at −2, 0.01 eV at −3 and 0.01 eV at −4.", "At a charge of +1 the defect can capture a hole from the valence-band top, which frees 1.63 eV. The atoms then move, by 3.8 amu^½ Å in mass-weighted distance, and give 0.48 eV to phonons, so the emission peaks at 1.15 eV. By the forces that set off that motion, the phonons' mean energy is 26 meV, and so the Huang–Rhys factor is 19. That makes the band 0.26 eV wide at half its height in the cold, and 0.39 eV at 300 K. The two states' parabolas cross 0.68 eV up, which is the classical barrier to capture without light. Any error in HSE06's gap passes into these energies. Stiff modes rule the phonons' mean energy, so the Huang–Rhys factor is a lower bound. This hybrid's light, as it's calculated here, wasn't checked against measurement.", "The charge +1 is stable by only 0.10 eV, which is within this method's error, so it may not be stable at all."], "on DD-RSH-CAM": ["Our DFT code then relaxed the perfect cell and eight of the defect's structures in DD-RSH-CAM, on the same lattice. The perfect cell's atoms hardly moved. The valence-band top is the perfect cell's highest level, moved by DD-RSH-CAM's step from its k-point to the true top, and the gap of 2.2 eV is DD-RSH-CAM's by our DFT code. DD-RSH-CAM's share of exact exchange falls from 100% at short range to 12% at long range, which is the inverse of the crystal's electronic permittivity, and is half way between at 0.4 Å.", "At each structure's end our DFT code searched for a lower electronic state, with the net spin free. The atoms were held in that search, so it can miss a state that is lower only once they have moved. For the states that count it found none more than 0.03 eV lower.", "With r²SCAN, VASP also relaxed the states that are stable or nearly so in a larger supercell, of 128 atoms whose images lie 16.1 Å apart, and corrected them likewise. That changed their energies by −0.02 eV at +2, 0.00 eV at +1, +0.03 eV at 0 and +0.04 eV at −1. DD-RSH-CAM wasn't run in that cell, and its energies at those charges are given the same changes. Any other charge takes the change of the nearest one that was repeated.", "As the Fermi level rises through the gap, the defect's charge goes from +2 to +1, then 0. (+2/+1) lies 1.70 eV above the valence-band top and 0.53 eV below the conduction-band bottom. (+1/0) lies 1.88 eV above the valence-band top and 0.35 eV below the conduction-band bottom. No negative state was found to be stable in the gap (though the crossing (0/−1) lies only 0.22 eV inside the conduction band).", "That puts (+2/+1) 0.51 eV and (+1/0) 0.24 eV below HSE06's conduction-band bottom.", "At a charge of +2, it has 4 Al at 2.71 to 2.80 Å, where As had 4 Al at 2.46 Å. At a charge of +1, with one unpaired electron, it has 3 Al at 2.63 to 2.66 Å, where As had 4 Al at 2.46 Å (of which 1 Al is now 3.54 Å away), and one Al atom has moved 1.0 Å away from the defect's site. At a charge of 0, it has 3 Al at 2.65 Å, where As had 4 Al at 2.46 Å (of which 1 Al is now 3.82 Å away), and one Al atom has moved 1.3 Å away from the defect's site.", "At a charge of −2 it can rearrange, but the best such structure that was found misses being stable by 0.44 eV where it comes nearest: it has 2 Al at 2.49 Å, where As had 4 Al at 2.46 Å (of which 2 Al are now 3.90 Å away), and 2 Al atoms have moved 1.3 Å away from the defect's site.", "The defect's own relaxation in DD-RSH-CAM gained 0.00 eV at +2, 0.01 eV at +1, 0.01 eV at 0, 0.01 eV at −1, 0.01 eV at −2, 0.01 eV at −3 and 0.01 eV at −4.", "At a charge of +1 the defect can capture a hole from the valence-band top, which frees 1.70 eV. The atoms then move, by 3.8 amu^½ Å in mass-weighted distance, and give 0.47 eV to phonons, so the emission peaks at 1.23 eV. By the forces that set off that motion, the phonons' mean energy is 25 meV, and so the Huang–Rhys factor is 19. That makes the band 0.26 eV wide at half its height in the cold, and 0.38 eV at 300 K. The two states' parabolas cross 0.80 eV up, which is the classical barrier to capture without light. Any error in DD-RSH-CAM's gap passes into these energies. Stiff modes rule the phonons' mean energy, so the Huang–Rhys factor is a lower bound. This hybrid's light, as it's calculated here, wasn't checked against measurement.", "The charge +1 is stable by only 0.09 eV, which is within this method's error, so it may not be stable at all."]}, "run_times": ["HSE06 single point, with a search for lower states, in our DFT code, 2 runs (54 atoms): 48 to 133 s each on 8 vCPUs (AMD EPYC).", "HSE06 relaxation, with a search for lower states, in our DFT code, 9 runs (54 atoms): 56 to 989 s each on 8 vCPUs (AMD EPYC, Intel Xeon).", "HSE06 band edges of the host in our DFT code (2 atoms): 4 s on 16 vCPUs (AMD EPYC).", "DD-RSH-CAM single point, with a search for lower states, in our DFT code, 2 runs (54 atoms): 49 to 137 s each on 8 vCPUs (AMD EPYC).", "DD-RSH-CAM relaxation, with a search for lower states, in our DFT code, 9 runs (54 atoms): 70 to 939 s each on 8 vCPUs (AMD EPYC, Intel Xeon).", "DD-RSH-CAM band edges of the host in our DFT code (2 atoms): 8 s on 16 vCPUs (AMD EPYC).", "HSE06 single point of a reference in our DFT code, 2 runs (2 to 4 atoms): 9 to 28 s each on 8 vCPUs (AMD EPYC).", "r²SCAN single point, with a search for lower states, in our DFT code, 4 runs (54 atoms): 31 to 104 s each on 8 vCPUs (AMD EPYC, Intel Xeon).", "r²SCAN single point of a reference in our DFT code, 2 runs (2 to 4 atoms): 5 s each on 8 vCPUs (AMD EPYC, Intel Xeon).", "G₀W₀ of the host in our DFT code (2 atoms): 13 s on 16 vCPUs (Intel Xeon).", "G₀W₀ of a doped supercell in our DFT code, 2 runs (54 atoms): 41 to 43 s each on 16 vCPUs (AMD EPYC)."]}